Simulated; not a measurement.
{"formula": "GaAlO3", "space_group": "R32", "property": "Raman spectrum", "method": {"name": "harmonic modes at Γ, from force constants, Born charges and Raman tensors by perturbation theory in r²SCAN, with Placzek's formula for a powder's areas at 532 nm and 300 K, off resonance", "program": "The DFT code, with our own scripts for the modes, their symmetries and their areas", "known_error": "In our tests on 40 insulators, half of 110 measured Raman lines were met within 1.4%, and nine in ten within 7%; the line of largest area was the one that is measured strongest in 8 of 10 crystals (whose spectra we took from memory), and no efficiency was set against a measured one."}, "notes": ["Strongest means of largest area. Widths aren't calculated, and a narrow line may stand taller.", "Only a few kinds of bond are examined in naming a mode's motion, so it may also stretch others.", "The remaining notes are on the crystal's structure and ground state.", "The gap in r²SCAN is typically 20 to 30% too narrow, by our tests."], "values": {"lines_allowed_by_symmetry": 13, "strongest_line_cm-1": 674, "strongest_line_percent_of_area": 56, "strongest_line_efficiency_1e-9_per_cm_per_sr": 26, "total_efficiency_1e-9_per_cm_per_sr": 46, "lines": [{"frequency_cm-1": 243, "symmetry": "E", "area_percent_of_strongest": 6, "kinetic_energy_and_motion": "Ga 93%"}, {"frequency_cm-1": 264, "symmetry": "A1", "area_percent_of_strongest": 13, "kinetic_energy_and_motion": "Ga 90%"}, {"frequency_cm-1": 324, "symmetry": "E", "area_percent_of_strongest": 2, "kinetic_energy_and_motion": "O 50%, Ga 37%; stretches Ga–O"}, {"frequency_cm-1": 351, "symmetry": "E", "area_percent_of_strongest": 1, "kinetic_energy_and_motion": "O 97%"}, {"frequency_cm-1": 390, "symmetry": "E", "area_percent_of_strongest": "<1", "kinetic_energy_and_motion": "O 49%, Al 48%"}, {"frequency_cm-1": 426, "symmetry": "E", "area_percent_of_strongest": 1, "kinetic_energy_and_motion": "O 59%, Al 41%"}, {"frequency_cm-1": 480, "symmetry": "E", "area_percent_of_strongest": 5, "kinetic_energy_and_motion": "O 54%, Al 31%, Ga 15%; stretches Ga–O and Al–O"}, {"frequency_cm-1": 513, "symmetry": "A1", "area_percent_of_strongest": 1, "kinetic_energy_and_motion": "Al 86%; stretches Al–O"}, {"frequency_cm-1": 534, "symmetry": "E", "area_percent_of_strongest": "<1", "kinetic_energy_and_motion": "O 64%, Al 35%; stretches Al–O"}, {"frequency_cm-1": 583, "symmetry": "A1", "area_percent_of_strongest": 29, "kinetic_energy_and_motion": "O 96%; stretches Ga–O and Al–O"}, {"frequency_cm-1": 601, "symmetry": "E", "area_percent_of_strongest": 7, "kinetic_energy_and_motion": "O 93%; stretches Al–O and Ga–O"}, {"frequency_cm-1": 674, "symmetry": "A1", "area_percent_of_strongest": 100, "kinetic_energy_and_motion": "O 99%; stretches Al–O and Ga–O"}, {"frequency_cm-1": 717, "symmetry": "E", "area_percent_of_strongest": 11, "kinetic_energy_and_motion": "O 97%; stretches Ga–O and Al–O"}], "optical_modes_by_where_symmetry_allows_them": {"Raman": "4A1", "infrared": "5A2", "Raman and infrared": "9E"}, "mean_electronic_permittivity": 3.5}, "structure": {"cell": {"a": 4.876, "c": 13.212}, "sites": [["Ga", "6c", 0, 0, 0.1043], ["Al", "6c", 0, 0, 0.3971], ["O", "9d", 0.3165, 0, 0], ["O", "9e", 0.7055, 0, 0.5]], "relaxed_in": "r²SCAN", "starting_structure": "an ordered model of a disordered alloy, made by putting other elements into a structure from the Materials Project or the Crystallography Open Database and relaxing it with the learned potential PET-OMat"}, "ground_state": {"method": "r²SCAN", "program": "dft", "energy_above_hull_meV_per_atom": 20, "magnetic_order": "none"}, "notes_on_the_results": {"notes": ["In the vibration at 674 cm⁻¹, with the largest move of an atom taken as 0.1 Å, the first-order changes of length include +0.02 to +0.07 Å for Al–O (1.87 to 1.98 Å long, and changing most at 1.98) and −0.05 to −0.02 Å for Ga–O (1.91 to 2.07 Å long, and changing most at 1.91).", "Polar modes are given at their transverse frequencies, with only the Raman area that is scattered within about 15 cm⁻¹ of those. Their longitudinal and oblique waves scatter at other frequencies, up to 812 cm⁻¹, and are left out of the lines, the total and the shares.", "A separate calculation of its harmonic spectrum, by frozen waves, found no imaginary mode at its own wavevectors."]}, "run_times": {"this_property": ["r²SCAN DFPT Γ-point phonons, permittivity and Born charges with their ground state (10 atoms, 100 k-points, further k-points of its own for the field's response): 11 s on 16 vCPUs (AMD EPYC).", "r²SCAN DFPT Raman tensors and χ⁽²⁾ with their ground state (10 atoms, 4×4×4 k-mesh, further k-points of its own for the field's response): 16 s on 16 vCPUs (AMD EPYC).", "Together these used 7.2 vCPU-minutes."]}}